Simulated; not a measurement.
{"formula": "Mg2Rh12B7", "space_group": "P-6", "property": "orbital make-up of the electronic states", "method": {"name": "r²SCAN, with Löwdin's projections of the states", "program": "our DFT code", "known_error": "In our tests on 61 crystals, our DFT code and VASP agreed within 0.05 eV on a centre and 1 point on a share nine times in ten, but another choice of orbitals often changes a share by 10 to 60% of itself, and typically moves a centre by 0.1 eV, or by 0.3 for an early metal's d and 0.7 for a metal's p."}, "notes": ["Our DFT code projects the states on free atoms' orbitals, made orthogonal by Löwdin's method, and our own script averages over energy, so counts and shares are approximate.", "A shell's centre is the mean energy of the middle 80% of its filled states, over all its element's atoms, and its marks are the means around their 10% and 90% points. Its count includes its share of the bonds, so a formally empty shell has one too.", "Energies are from the Fermi level, and states are counted down to −12 eV, or −17 for B 2p. A shell may have gaps between its marks, so its centre is a mean and needn't be a level. Weight in a distant band can pull a mark far out, and the centre too.", "Densities of states are of both spins, and are converged to about 5%, except beside narrow peaks and in dips. Those at the Fermi level are averaged over about 0.1 eV, so beside a steep edge they take in its tail.", "The rest of the states lies in shells that aren't named, such as most elements' outer s, or in no orbital, as between the atoms. Most metals' empty p shells aren't projected on, so their neighbours' counts and shares take in part of that weight."], "values": {"filled_shells": {"Rh 4d": {"electrons_per_atom": 8.2, "centre_eV": -3.11, "lower_mark_eV": -6.1, "upper_mark_eV": -0.9}, "B 2p": {"electrons_per_atom": 2.4, "centre_eV": -4.42, "lower_mark_eV": -6.3, "upper_mark_eV": -1.5}}, "states_at_the_fermi_level_per_eV_per_atom": 0.38, "mean_states_per_eV_per_atom_in_ranges_from_the_fermi_level": {"−1.5 to 0 eV": 0.77, "−0.3 to 0 eV": 0.34, "0 to 0.3 eV": 0.38, "0 to 1.5 eV": 0.38}, "shares_at_the_fermi_level_percent": {"Rh 4d": 86, "B 2p": 7, "the rest": 7}, "states_at_the_fermi_level_per_eV_per_atom_of_its_element": {"Rh 4d": 0.57, "B 2p": 0.085}}, "structure": {"cell": {"a": 8.687, "c": 3.789}, "sites": [["Mg", "1a", 0, 0, 0], ["Mg", "1d", "1/3", "2/3", 0.5], ["Rh", "3j", 0.1165, 0.4402, 0], ["Rh", "3j", 0.3843, 0.2035, 0], ["Rh", "3k", 0.0658, 0.7999, 0.5], ["Rh", "3k", 0.5511, 0.1201, 0.5], ["B", "1e", "2/3", "1/3", 0], ["B", "3j", 0.0782, 0.6596, 0], ["B", "3k", 0.2855, 0.0575, 0.5]], "relaxed_in": "r²SCAN", "starting_structure": "a calculated one from the Alexandria database"}, "ground_state": {"method": "r²SCAN", "program": "our DFT code", "energy_above_hull_meV_per_atom": 76, "magnetic_order": "none"}, "notes_on_the_results": {"notes": ["Within 1.5 eV of the Fermi level the density of states, per eV and atom and averaged over about 0.1 eV, is highest (1.09) at −1.05 eV. Within 1.5 eV of the Fermi level it is lowest (0.29) at +1.30 eV."]}, "run_times": {"this_property": ["Our DFT code, r²SCAN single point with density of states (21 atoms, 225 k-points, 1,377-point k-mesh for the density of states): 38 s on 16 vCPUs (AMD EPYC)."]}}